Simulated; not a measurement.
{"formula": "Cs3Y2Br9", "space_group": "R-3c", "property": "dielectric response", "method": {"name": "r²SCAN perturbation theory for the field, and r²SCAN+rVV10 finite displacements for the vibrations, at 0 K", "program": "dft", "known_error": "In our tests against measurements, in r²SCAN, electronic permittivities of main-group and closed-shell compounds were typically 4% too high (65 crystals), and static ones under 20 were 4% off (85, mostly measured at room temperature)."}, "notes": ["The indices and the reflectance, at normal incidence, hold well below the gap and above the vibrations, and the polarisability is by Clausius and Mossotti's relation. A single permittivity is a mean over directions, and the single index and the reflectance follow from the mean electronic permittivity. The principal indices are listed lowest first, and the birefringence is their spread.", "Tensors have x along a and y in the plane of a and b, and a Born tensor is that of the atom at its site's listed position, with a row for each direction of the field. An element's sites are numbered in the structure's order.", "The listed frequencies are harmonic, at Γ and transverse, with each degenerate set given once. Stability away from Γ wasn't calculated.", "The remaining notes are on the crystal's structure and ground state.", "The gap of a halide in r²SCAN+rVV10 is typically 25 to 35% too narrow, by our tests."], "values": {"static_permittivity": 6.9, "electronic_permittivity": 3.12, "ionic_permittivity": 3.78, "refractive_index": 1.77, "principal_refractive_indices": [1.763, 1.768, 1.768], "birefringence": 0.005, "reflectance_below_the_gap": 0.077, "electronic_polarisability_Å3_per_formula_unit": 49.9, "static_permittivity_tensor": [[6.93, 0, 0], [0, 6.93, 0], [0, 0, 6.83]], "electronic_permittivity_tensor": [[3.13, 0, 0], [0, 3.13, 0], [0, 0, 3.11]], "born_charges_e": [{"site": "Cs", "mean": 1.38, "tensor": [[1.39, 0, 0], [0, 1.4, 0.02], [0, -0.03, 1.34]]}, {"site": "Y", "mean": 3.21, "tensor": [[3.13, -0.01, 0], [0.01, 3.13, 0], [0, 0, 3.38]]}, {"site": "Br1", "mean": -1.18, "tensor": [[-1.39, 0, 0], [0, -0.7, 0], [0, 0, -1.44]]}, {"site": "Br2", "mean": -1.17, "tensor": [[-0.99, 0.32, 0.21], [0.32, -1.44, -0.4], [0.27, -0.5, -1.08]]}], "infrared_active_frequencies_cm-1": [38, 40, 42, 47, 49, 52, 52, 57, 58, 68, 71, 76, 77, 95, 115, 138, 152, 186, 216, 221], "permittivity_that_each_adds": [0.0, 0.0, 0.18, 0.25, 0.08, 0.24, 1.69, 0.04, 0.0, 0.28, 0.0, 0.02, 0.03, 0.04, 0.0, 0.02, 0.16, 0.27, 0.02, 0.44], "other_optical_frequencies_cm-1": [23, 33, 34, 39, 39, 44, 45, 47, 48, 50, 52, 55, 55, 57, 59, 62, 63, 72, 76, 79, 83, 95, 102, 105, 116, 134, 156, 162, 167, 192, 208, 217, 224, 227], "highest_polar_longitudinal_frequency_cm-1": 245}, "structure": {"cell": {"a": 13.521, "c": 19.125}, "sites": [["Cs", "18e", 0.3379, 0, 0.25], ["Y", "12c", 0, 0, 0.149], ["Br", "18e", 0.8408, 0, 0.25], ["Br", "36f", 0.0064, 0.1805, 0.4157]], "relaxed_in": "r²SCAN+rVV10", "starting_structure": "a measured one from the Crystallography Open Database"}, "ground_state": {"method": "r²SCAN+rVV10", "program": "dft", "energy_above_hull_meV_per_atom": 0, "magnetic_order": "none"}, "notes_on_the_results": {"notes": ["Of the 3.78 that the ions add to the mean permittivity, 1.69 comes from the vibration at 52 cm⁻¹ (kinetic energy 67% Cs and 30% Br) and 0.44 from that at 221 cm⁻¹ (63% Y and 37% Br). The lowest vibration that adds 0.1 or more is at 42 cm⁻¹ (79% Cs and 16% Br), and adds 0.18. The polar vibrations' mean frequency, weighted by what each adds and taken over inverse squares, is 59 cm⁻¹.", "The lowest optical vibration's kinetic energy is 97% Br, and the highest one's 61% Y and 38% Br.", "The structure's symmetry forbids piezoelectricity."]}, "run_times": {"this_property": ["r²SCAN+rVV10 finite-difference Γ-point phonons with their ground state (28 atoms, 3×3×3 k-mesh): 3.1 min on 16 vCPUs (AMD EPYC).", "r²SCAN DFPT permittivity and Born charges with their ground state (28 atoms, 3×3×3 k-mesh, further k-points of its own for the field's response): 33 s on 16 vCPUs (AMD EPYC).", "Together these used 58 vCPU-minutes."]}}